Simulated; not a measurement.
{"formula": "Y2(CN2)NCl", "space_group": "Cmmm", "property": "electric field gradients and quadrupole couplings", "method": {"name": "r²SCAN", "program": "dft", "known_error": "In our tests on 74 crystals, 83 quadrupole couplings of various elements lay typically 10% from the measured ones, and within 25% four times in five, though small ones can be far off."}, "notes": ["The gradients are for atoms at rest. Vzz is the tensor's principal value of largest size. A coupling is the size of eQVzz/h, for the isotope's tabulated quadrupole moment Q (Stone, IAEA, INDC(NDS)-0833, 2021). A site's number counts its element's sites in the structure's order.", "The remaining notes are on the crystal's structure and ground state.", "The gap in r²SCAN is typically 20 to 30% too narrow, by our tests."], "structure": {"cell": {"a": 9.128, "b": 13.002, "c": 3.692}, "sites": [["Y", "4g", 0.2153, 0, 0], ["Y", "4j", 0, 0.3676, 0.5], ["C", "4e", 0.25, 0.25, 0], ["N", "4h", 0.3437, 0, 0.5], ["N", "8p", 0.1683, 0.3245, 0], ["Cl", "4j", 0, 0.1224, 0.5]], "relaxed_in": "r²SCAN", "starting_structure": "a calculated one, made by putting other elements into a structure from the Materials Project or the Crystallography Open Database and relaxing it with the learned potential PET-OMat"}, "values": {"sites": {"Y1": {"Vzz_1e21_V_per_m2": -14.0, "asymmetry": 0.0}, "Y2": {"Vzz_1e21_V_per_m2": -6.93, "asymmetry": 0.5}, "C": {"Vzz_1e21_V_per_m2": -4.13, "asymmetry": 0.03}, "N1": {"Vzz_1e21_V_per_m2": 1.03, "asymmetry": 0.21, "isotope": "14N", "quadrupole_coupling_size_MHz": 0.51, "highest_NQR_line_MHz": 0.41}, "N2": {"Vzz_1e21_V_per_m2": 1.7, "asymmetry": 0.29, "isotope": "14N", "quadrupole_coupling_size_MHz": 0.843, "highest_NQR_line_MHz": 0.692}, "Cl": {"Vzz_1e21_V_per_m2": 1.71, "asymmetry": 0.44, "Vzz_axis": "along c", "isotope": "35Cl", "quadrupole_coupling_size_MHz": 3.38, "highest_NQR_line_MHz": 1.74}}}, "ground_state": {"method": "r²SCAN", "program": "dft", "energy_above_hull_meV_per_atom": 0, "magnetic_order": "none"}, "notes_on_the_results": {"notes": ["By Löwdin's projections, Cl's p orbital along the axis of Vzz holds 1.84 electrons, and the two across it 1.85 each on average. These counts move charge from anions to cations, so they compare only between sites with like neighbours, and to about 0.03 electron. In our tests an imbalance of under 0.2 electron followed the gradient poorly."]}, "run_times": {"this_property": ["r²SCAN single point with electric field gradients (14 atoms, 168 k-points): 18 s on 4 vCPUs (Intel Xeon).", "r²SCAN single point (14 atoms, 168 k-points): 18 s on 4 vCPUs (Intel Xeon).", "Together these used 2.4 vCPU-minutes."]}}